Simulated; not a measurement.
{"title": "Diffusion of Cd through RuAl, by Ru vacancies", "series": ["Cd in intermetallic compounds, on a host atom's site", "Guests in RuAl, on the Ru site"], "method": "Plane-wave PAW DFT in our DFT code, in a neutral periodic cell of the ideal crystal, of fixed size, at 0 K, with no zero-point energy or spin–orbit coupling. The learned potential PET-MAD-S 1.6 proposed starting structures, and gives none of the values. r²SCAN relaxed them with quicker settings: a 2×2×2 k-mesh, a smearing of 0.2 eV, coarser grids, larger cores for a host's late metals, and plane waves that fade out around 390 eV. r²SCAN's energies are single points at those structures, on a 5×5×5 mesh (interpolated from a coarser one) with that cutoff at 450 eV and a search for lower electronic and magnetic states, and are extrapolated from a smearing of 0.1 eV to none. PBEsol, RPBE and optB86b-vdW gave single points on the coarse mesh, with spin only where r²SCAN has moments and with those structures stretched to each one's own lattice, and take r²SCAN's correction for the mesh.", "search": "The potential found 7 forms and tried 32 paths between them. r²SCAN then made 8 relaxations, screened the saddles that could matter by single points, and made 2 climbing-image elastic bands, from bent starts. No saddle's vibrations were calculated. The search allows one vacancy, within 5.4 Å of the guest, and at most one host atom on a wrong site, so it leaves out clusters of vacancies. This is diffusion through the perfect lattice, while in a real film grain boundaries are often much faster.", "definitions": "The migration barrier is the highest saddle of the lowest path found on which the guest can travel without end, over the defect's lowest form. The pair has to travel as a whole, so the vacancy must also get round the guest, or leave it and come back. A binding energy is positive where the two attract. The activation energies are the highest saddle over the lone guest on its site, with and without the cost of making the vacancy, and hold at low temperature while few guests are paired. But where a vacancy costs less than the binding energy, most guests on these sites are paired in equilibrium, so the one with equilibrium vacancies counts from the pair, and equals the migration barrier. Clusters aren't allowed for. A guest that prefers another sort of site has to pay that difference too. A removed host atom goes to a reservoir at either of two limits. Each is where the host meets that pure element (hexagonal close-packed Ru; face-centred cubic Al) or, if that comes first, where the other element's vacancies cost nothing. Each method has its own limits, which are named as in r²SCAN. These are outer bounds, which ignore antisites, the host's other compounds and any that the guest would form. A relaxation volume is by how much the defect would swell a free crystal, and directions are on the conventional cell's three axes.", "known_errors": "Against measurements, the main method's activation energies with equilibrium vacancies, taken at a pure element's chemical potential or midway between the two and not at these records' narrower limits, were 51% off on average (2.25 eV, and at worst 101% too high, for Mo in MoSi₂) for 10 cases in TiC, ZrC, NbC, NiAl, MoSi₂, TiSi₂, CoSi₂ and TiN, and 9 were too high. That misses our mark for the values. The other functionals erred alike. The cell's size and the search's limits explain a part. The rest, which wasn't tested, is probably that real samples are off stoichiometry, and diffuse by clusters of defects or along boundaries. So diffusion in a real film may be many decades faster. The barrier wasn't checked apart from the other terms. In tests, a final mesh 1.6 times as dense moved 9 barriers by 0.01 eV on average (0.4% of their size, and 0.03 eV at most), and 21 vacancies' formation energies by 0.03 eV on average (1.4% of their size, and 0.13 eV at most). Cells of twice the size moved 14 barriers by 0.09 eV on average (3.0% of their size, and 0.39 eV at most), and 12 vacancies' formation energies by 0.07 eV on average (2.3% of their size, and 0.29 eV at most). VASP in our DFT code's place moved 7 barriers by 0.01 eV on average (0.3% of their size, and 0.02 eV at most), and 4 vacancies' formation energies by 0.01 eV on average (0.3% of their size, and 0.02 eV at most). The search can miss a lower path or form. Of 53 routes that a test searched again, twice as hard and with other potentials, 4 ended with a saddle or a resting form over 0.1 eV lower, and 2 with one that much higher, by up to 23% of the barrier. Binding energies are less sure in proportion. The denser mesh moved 7 of them by 0.03 eV on average (9% of their size, and 0.06 eV at most), and the larger cells moved 10 by 0.04 eV (10%, and 0.14 eV at most).", "doubts": ["Some of these results are doubtful; see the notes after them."], "host": {"name": "RuAl", "structure": "CsCl type", "space_group": "Pm-3m (221)", "r²SCAN lattice constants, Å": [2.983, 2.983, 2.983], "r²SCAN bulk modulus, GPa": 220, "supercell": "108 sites, at least 12.66 Å from their images", "formation energy, eV per atom": {"r²SCAN": -0.71, "PBEsol": -0.63, "RPBE": -0.63, "optB86b-vdW": -0.63}, "r²SCAN mean Bader charges, e": {"Ru": -2.12, "Al": 2.12}, "r²SCAN chemical potentials, in eV from the pure elements'": {"Ru-rich": {"Ru": 0.0, "Al": -1.42}, "Al-rich": {"Ru": -1.42, "Al": 0.0}}}, "values": {"migration barrier, eV": {"r²SCAN": 2.37, "PBEsol": 2.51, "RPBE": 2.23, "optB86b-vdW": 2.33}, "vacancy's formation energy, eV": {"against pure Ru": {"r²SCAN": 1.78, "PBEsol": 1.76, "RPBE": 1.62, "optB86b-vdW": 1.69}, "Ru-rich": {"r²SCAN": 1.78, "PBEsol": 1.76, "RPBE": 1.62, "optB86b-vdW": 1.69}, "Al-rich": {"r²SCAN": 0.35, "PBEsol": 0.51, "RPBE": 0.35, "optB86b-vdW": 0.44}}, "activation energy with equilibrium vacancies, eV": {"Ru-rich": {"r²SCAN": 3.89, "PBEsol": 4.05, "RPBE": 3.62, "optB86b-vdW": 3.81}, "Al-rich": {"r²SCAN": 2.47, "PBEsol": 2.8, "RPBE": 2.35, "optB86b-vdW": 2.55}}, "binding energy of the lowest pair, eV": {"r²SCAN": 0.25, "PBEsol": 0.22, "RPBE": 0.23, "optB86b-vdW": 0.21}, "activation energy at a fixed concentration of vacancies, eV": {"r²SCAN": 2.11, "PBEsol": 2.29, "RPBE": 2.01, "optB86b-vdW": 2.12}, "r²SCAN binding energy of a pair 5.17 Å apart, partly with the quicker settings, eV": 0.15, "the path's highest hop that moves the guest": {"in which": "the guest moves 3.02 Å", "its top over the lowest pair, eV": {"r²SCAN": 1.69, "PBEsol": 1.77, "RPBE": 1.52, "optB86b-vdW": 1.63}}, "directions": "That barrier is for travel in all three dimensions.", "agreement": "r²SCAN, PBEsol, RPBE and optB86b-vdW put the migration barrier from 2.23 to 2.51 eV, a spread of 12% of r²SCAN's value."}, "rates": {"about": "Each is log₁₀ of a rate in s⁻¹, as ν exp(−E/kT) with that functional's energy. ν is 3.6 THz, the frequency in a sine-shaped well of the limiting hop's r²SCAN height, length and mass. That leaves out the entropy and the number of equivalent hops, which can add two or more decades, and an error of 0.1 eV is 0.75 decades at 400 °C.", "one pair's passages over the highest saddle": {"100 °C": {"r²SCAN": -19.4, "PBEsol": -21.3, "RPBE": -17.6, "optB86b-vdW": -18.9}, "400 °C": {"r²SCAN": -5.2, "PBEsol": -6.2, "RPBE": -4.2, "optB86b-vdW": -4.9}, "800 °C": {"r²SCAN": 1.4, "PBEsol": 0.8, "RPBE": 2.1, "optB86b-vdW": 1.6}}}, "the lowest form, in r²SCAN": {"form": "The guest is on a site of Ru, 0.02 Å from its centre. Empty site: Ru (3.0 Å from the guest).", "guest's nearest atoms' distances, Å": {"Al": [2.74, 2.74, 2.74, 2.74, 2.75, 2.75, 2.75, 2.75], "Ru": [2.89, 2.89, 2.89, 2.89, 2.94]}, "guest's Bader charge, e": -0.5, "guest's Bader volume, Å³": 18.9, "guest's moment, μB": 0.0, "relaxation volume, Å³": 5.5, "atoms around the guest (x y z from it, Å)": "Al -1.58 -1.58 -1.58; Al -1.58 1.59 -1.58; Al 1.59 -1.58 -1.58; Al 1.59 1.59 -1.58; Al -1.60 -1.60 1.58; Al 1.60 -1.59 1.57; Al -1.60 1.60 1.58; Al 1.60 1.60 1.58; Ru 0.00 -2.89 0.03; Ru 0.00 2.89 0.03; Ru -2.89 0.00 0.03; Ru 2.89 0.00 0.03; Ru 0.00 0.00 -2.94"}, "the highest saddle, in r²SCAN": {"on a hop in which": "an atom of Ru moves 2.95 Å", "that atom's nearest atoms' distances, Å": {"Al": [2.38, 2.38, 2.39, 2.39]}, "guest's nearest atoms' distances, Å": {"Al": [2.71, 2.71, 2.72, 2.72, 2.76, 2.76, 2.77, 2.77], "Ru": [2.88, 2.89, 2.95, 2.95, 2.96, 3.3]}, "guest's Bader charge, e": -0.46, "guest's Bader volume, Å³": 18.3, "guest's moment, μB": 0.0, "relaxation volume, Å³": 8.9, "atoms around the guest (x y z from it, Å)": "Al 1.35 -1.75 1.56; Al 1.35 1.75 1.57; Al 1.53 -1.59 -1.58; Al 1.53 1.60 -1.58; Al -1.61 -1.60 1.57; Al -1.61 1.60 1.57; Al -1.63 -1.56 -1.60; Al -1.63 1.56 -1.60; Ru 0.00 0.00 2.88; Ru -0.01 0.00 -2.89; Ru -0.07 2.95 -0.05; Ru -0.07 -2.95 -0.05; Ru -2.96 0.00 0.00; Ru 2.97 0.00 1.43"}, "path": {"about": "Energies here are r²SCAN's with the quicker settings, over form A, which is the lowest with the final ones. These hops can be repeated without end, and each round advances the guest by 2.11 Å along [0 1 1] on average.", "forms": {"A": {"energy, eV": 0.0, "form": "The guest is on a site of Ru, 0.02 Å from its centre. Empty site: Ru (3.0 Å from the guest)."}, "B": {"energy, eV": 0.19, "form": "The guest is on a site of Ru, 0.0 Å from its centre. Empty site: Ru (4.2 Å from the guest)."}}, "hops": [{"from": "A", "to": "B", "in which": "an atom of Ru moves 2.95 Å", "top, eV": 2.38}, {"from": "B", "to": "A", "in which": "an atom of Ru moves 2.95 Å", "top, eV": 2.38}, {"from": "A", "to": "A", "in which": "the guest moves 3.02 Å", "top, eV": 1.67}]}, "notes_on_the_results": {"doubts": ["A host atom's hop limits the path, and atoms can take wrong sites well under its top. Cycles with two host atoms on wrong sites weren't tried, so the barrier is an upper bound."]}, "run_times": ["r²SCAN relaxation of the perfect supercell, in our DFT code (108 atoms): 33 s on 16 vCPUs (AMD EPYC).", "r²SCAN single points at the full cutoff, on the fine mesh with a search for lower electronic states, and on the coarse mesh, in our DFT code, 2 runs (107 to 108 atoms): 848 to 963 s each on 16 vCPUs (AMD EPYC).", "single points in PBEsol, RPBE, optB86b-vdW, in our DFT code, 2 runs (107 to 108 atoms): 70 to 76 s each on 8 vCPUs (AMD EPYC).", "relaxations of a reference crystal or molecule in each functional, in our DFT code, 8 runs (1 to 2 atoms): 5 to 22 s each on 8 vCPUs (AMD EPYC, Intel Xeon 6975P-C, Intel Xeon Platinum 8488C).", "a search for forms and paths with the learned potential PET-MAD-S 1.6, which only proposes structures (107 atoms): 757 s on 8 vCPUs (AMD EPYC).", "a stretch of the search for the lowest path, which is many r²SCAN relaxations and elastic bands, in our DFT code (107 atoms): 56 s on one H100.", "r²SCAN single points at the full cutoff, on the fine mesh with a search for lower electronic states, and on the coarse mesh, in our DFT code, 4 runs (107 to 108 atoms): 43 to 49 s each on one H100.", "single points in PBEsol, RPBE, optB86b-vdW, in our DFT code, 2 runs (107 to 108 atoms): 10 to 18 s each on one H100.", "a search for single sites' forms with the learned potential PET-MAD-S 1.6, which only proposes structures, 2 runs (107 to 108 atoms): 81 to 161 s each on 4 vCPUs (AMD EPYC).", "r²SCAN relaxations of one site, in our DFT code, 2 runs (107 to 108 atoms): 45 to 70 s each on 8 vCPUs (AMD EPYC, Intel Xeon 6975P-C)."]}